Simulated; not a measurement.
{"formula": "TiFe2Pd9", "space_group": "P4/mmm", "property": "relaxed structure and formation energy", "method": {"name": "r²SCAN", "program": "dft", "known_error": "On magnetic metals in our tests, it missed measured formation enthalpies by 0.08 eV per atom and volumes by 2% on average. Its competing phases and elements may have used any of our builds. Put on one zero, their energies agreed within 0.13 meV per atom in nine of ten, but about one magnetic run in fifty ended in another state."}, "notes": ["A learned potential took the relaxation's first steps, and DFT finished it. No distortion of lower symmetry was looked for, except any that an order of spins or orbitals brings, so the crystal may be unstable against one.", "The hull is built from a list of measured and predicted phases of these elements, in the same method. Most of those were relaxed by a learned potential and then loosely by DFT, which in a few left the potential's cell as it was.", "In our tests the cohesive energies of 22 transition metals missed by 0.4 eV per atom on average, and a compound carries its elements' errors in proportion.", "The states at the Fermi level are averaged over about 0.1 eV.", "A label such as Pd1 counts that element's sites, in the structure's order.", "The formation energy is relative to ω-Ti (lower in r²SCAN than its usual form), ferromagnetic bcc Fe and fcc Pd (ferromagnetic in r²SCAN, unlike the real metal; the moments lower that metal by about 10 meV per Pd atom).", "Our list of phases has no other structure of this formula, so none was compared.", "r²SCAN puts the magnetic metals Cr, Fe and Co too low in energy beside many of their compounds, so one that has been made can seem unstable, most of all where that element is among its competing phases. In our tests, the formation energies of CoSb, Co₂P, Zr₂Co, HfCo₂, FeGe, FeSi and Cr₃Si lay about 0.1 to 0.2 eV per atom above measured ones, but those of Pt's alloys with Cr or Fe (CrPt₃, FePt, FePt₃ and Fe₃Pt) lay about as far below.", "r²SCAN can give a metal moments that are too large, or that the real one lacks, and can choose the wrong order."], "structure": {"cell": {"a": 3.872, "c": 11.632}, "sites": [["Ti", "1a", 0, 0, 0], ["Fe", "2g", 0, 0, 0.3362], ["Pd", "1c", 0.5, 0.5, 0], ["Pd", "2e", 0, 0.5, 0.5], ["Pd", "2h", 0.5, 0.5, 0.3332], ["Pd", "4i", 0, 0.5, 0.1668]], "relaxed_in": "r²SCAN", "before_relaxation": {"source": "a calculated one from the Alexandria database", "space_group": "P4/mmm", "cell": {"a": 3.907, "c": 11.712}, "sites": [["Ti", "1a", 0, 0, 0], ["Fe", "2g", 0, 0, 0.3361], ["Pd", "1c", 0.5, 0.5, 0], ["Pd", "2e", 0, 0.5, 0.5], ["Pd", "2h", 0.5, 0.5, 0.3333], ["Pd", "4i", 0, 0.5, 0.1668]]}}, "values": {"formation_energy_eV_per_atom": -0.322, "energy_above_hull_meV_per_atom": 7, "cohesive_energy_eV_per_atom": 4.57, "band_gap_eV": 0.0, "states_at_fermi_level_per_eV_per_atom": 0.41, "unenhanced_sommerfeld_coefficient_mJ_per_K2_per_mol_of_atoms": 0.97, "density_g_per_cm3": 10.64, "volume_Å3_per_atom": 14.54, "magnetic_order": "ferromagnetic", "kind_of_order_is_decided_in_this_method": true, "net_moment_μB_per_formula_unit": 9.08, "dimensions_of_bonding": 3, "is_polar": false, "nearest_neighbours_Å": {"Fe–Pd": 2.72, "Pd–Pd": 2.74, "Ti–Pd": 2.74}, "neighbours": {"Ti": "12 Pd at 2.74 Å [cuboctahedron]", "Fe": "12 Pd (4 at 2.72, 4 at 2.74 and 4 at 2.76 Å) [cuboctahedron]", "Pd1": "4 Ti at 2.74 Å and 8 Pd at 2.74 Å [cuboctahedron]", "Pd2": "4 Fe at 2.72 Å and 8 Pd at 2.74 Å [cuboctahedron]", "Pd3": "8 Pd at 2.74 Å and 4 Fe at 2.74 Å [cuboctahedron]", "Pd4": "8 Pd at 2.74 Å, 2 Ti at 2.74 Å and 2 Fe at 2.76 Å [cuboctahedron]"}, "shortest_distances_of_other_pairs_Å": {"Fe–Fe": 3.81, "Ti–Ti": 3.87, "Ti–Fe": 3.91}, "lowest_mixture_of_other_formulas": [{"formula": "Ti2FePd9", "space_group": "P4/mmm", "share_of_atoms": 0.5, "formation_energy_eV_per_atom": -0.5, "structure_is_from": "Alexandria"}, {"formula": "Fe2Pd7", "space_group": "Fmmm", "share_of_atoms": 0.375, "formation_energy_eV_per_atom": -0.157, "structure_is_by_analogy": true}, {"formula": "FePd2", "space_group": "I4/mmm", "share_of_atoms": 0.125, "formation_energy_eV_per_atom": -0.161, "structure_is_from": "Alexandria"}], "energy_above_that_mixture_meV_per_atom": 7}, "run_times": {"relaxation_and_ground_state": ["The learned potential PET-OMat, first guess at the structure, which DFT may not use (12 atoms): 10 s on 4 vCPUs (AMD EPYC).", "r²SCAN single point, 8 runs (12 atoms): from 10 s (243 k-points, light settings) to 31 s (256 k-points, spin-polarised, light settings) on 4 vCPUs (AMD EPYC), summing to 2.6 min.", "r²SCAN single point, 14 runs (spin-polarised): from 11 s (12 atoms, 486 k-points) to 53 s (48 atoms, 64 k-points, light settings) on 16 vCPUs (AMD EPYC), summing to 4.7 min.", "r²SCAN relaxation, 2 runs (spin-polarised): 20 s (12 atoms, 256 k-points, 5 steps) and 29 s (24 atoms, 128 k-points, 4 steps) on 16 vCPUs (AMD EPYC).", "r²SCAN single point with band energies (12 atoms, 648 k-points, bands at 126 k-points, spin-polarised): 28 s on 16 vCPUs (AMD EPYC).", "Together these used 1.8 vCPU-hours."]}}